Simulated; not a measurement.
{"formula": "CuMgBr4", "space_group": "C2/m", "property": "effective masses", "method": {"name": "r²SCAN+rVV10 without spin–orbit coupling or phonons, as the bare bands' conductivity masses, averaged over each edge's carriers at 300 K", "program": "The DFT code and BoltzTraP2 26.3.1", "known_error": "Our tests don't cover masses that fail their checks, or that are from a gap under 0.1 eV."}, "notes": ["Carrier masses, by BoltzTraP2 on the DFT code's bands in r²SCAN+rVV10 without spin–orbit coupling, whose gap is 0.09 eV. They are averaged over the carriers in all of a band edge's valleys at 300 K, with one relaxation time. The figures in these notes are only a guide, and aren't given as values.", "Values are capped at 50 mₑ. A heavier mass is only rough, and the interpolation's noise can make it far too light.", "The remaining notes are on the crystal's structure and ground state.", "Without a U, the gap in r²SCAN+rVV10 of a compound with moments on an open d shell can be several times too narrow.", "r²SCAN+rVV10 can choose the wrong magnetic order, or give one to a crystal that really has none."], "caution": "Some of these results are doubtful; see the notes after them.", "structure": {"cell": {"a": 13.668, "b": 3.844, "c": 6.359, "beta": 115.49}, "sites": [["Cu", "2a", 0, 0, 0], ["Mg", "2d", 0, 0.5, 0.5], ["Br", "4i", 0.1168, 0, 0.7984], ["Br", "4i", 0.3777, 0, 0.7157]], "relaxed_in": "r²SCAN+rVV10", "starting_structure": "a calculated one from the Alexandria database"}, "values": {"electron_mass_mₑ": null, "hole_mass_mₑ": null}, "ground_state": {"method": "r²SCAN+rVV10", "program": "dft", "energy_above_hull_meV_per_atom": 40, "magnetic_order": "antiferromagnetic", "kind_of_order_is_decided_in_this_method": false}, "notes_on_the_results": {"notes": ["Electrons: 1.12 mₑ along b, 1.24 at 21° from the normal to the ab plane and 3.85 at 2° from [10−1], with a harmonic mean of 1.53. Within the layers the mass runs from 1.12 mₑ along b to 1.93 along c, with a harmonic mean of 1.42. Their density-of-states mass, with all bands and valleys, is 1.33 mₑ. At the edge's own wavevector, the next band of its spin lies 4.49 eV higher. Among the states within 0.1 eV of the edge, that vertical distance falls to about 3.86 eV.", "Holes: 0.51 mₑ along b, 2.96 at 27° from [101] and 1600 at 16° from [10−1], with a harmonic mean of 1.31. Within the layers the mass runs from 0.51 mₑ along b to 12.5 along c, with a harmonic mean of 0.98. Their density-of-states mass, with all bands and valleys, is 2.70 mₑ. At the edge's own wavevector, the next band of its spin lies 0.32 eV lower. Among the states within 0.1 eV of the edge, that vertical distance falls to about 0.31 eV.", "The magnetic cell is twice as large as the crystal's primitive cell. That folds the bands, so the next band can be the same one, brought from another wavevector.", "With a gap under 0.1 eV the masses are unsure, since a slight error in the levels could close it, or change a light mass greatly.", "The remaining notes are on the crystal's structure and ground state.", "The magnetic order is undecided, since the lowest states are too close to rank with confidence."]}, "run_times": {"this_property": ["r²SCAN+rVV10 single point with band energies, 6 runs (12 atoms, 384 k-points, spin-polarised): from 23 s (bands at 1 k-point) to 77 s (bands at 320 k-points) on 16 vCPUs (Intel Xeon), summing to 4.9 min.", "BoltzTraP2, band interpolation and Boltzmann transport (12 atoms, 6 bands, 562 irreducible k-points): 8 s on 4 vCPUs (Intel Xeon).", "Together these used 79 vCPU-minutes."]}}